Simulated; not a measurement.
{"case": "Cl as an interstitial at the interface of Al(001) on Ge(001)", "method": "The results below are calculated by density functional theory, and not measured. Each follows the name of its functional. The learned potential PET-MAD relaxed 167 starting structures. From its lowest, the roomiest holes, forms found in other regions and displacements of the best, r²SCAN in our DFT code (PAW, 500 eV, Gaussian smearing of 0.1 eV) relaxed 44 to 0.02 eV/Å on a shifted 3×3 k-mesh, and gave the listed sites' values on 5×5. The slab has a dipole correction. Its two ends are held, at the distance that PET-MAD's relaxation or else the clean cell gave, unless r²SCAN's stress across it was over 0.3 GPa and so reset that. HSE06, also in our DFT code, ran on the whole cell at r²SCAN's structures. Its value is its difference from r²SCAN on 3×3, added to r²SCAN's. Taking that on 2×2 instead moves the energies and shifts that are given by up to 0.03 eV. For 4 of HSE06's sites our DFT code warned that a state with a gap or unpaired electrons might lie lower, which wasn't pursued. Band edges are the bulk crystal's in the same functional, placed in the cell by the potential at its atoms. For the lower density, only each region's lowest site, and any undistorted rival of a distorted one, were relaxed again by r²SCAN in a wider cell, with spin where they had it and values on 3×3. The meshes leave a change of under about 0.03 eV between the densities unresolved. A site has spin only where a moment is given. Nothing has spin–orbit coupling.", "check_against_measurements": "This method failed its check against measurements: r²SCAN missed 14 segregation and partition energies at silicides and germanides by 0.46 eV (root mean square), against 0.28 eV for guessing zero, though nearly all of those rest on one study each and about half weren't at equilibrium. Its shifts at the lowest site missed 22 measured changes in the effective barrier, mostly at unknown densities of dopant, by 0.26 eV, against 0.29 eV for guessing no change, and had the right sign for only 11 of the 15 that were 0.1 eV or more. No measurement tested the segregation energy from the semiconductor's interior, which site is lowest, the barriers themselves, or any value in HSE06 or at the lower density.", "numerical_checks": "In 24 cases at contacts, r²SCAN single points in VASP came within 0.08 eV of our DFT code's for one segregation energy each and any shift, and a finer k-mesh moved those by up to 0.04 eV. A longer search found no lower site for that energy but for a form of Se in Si that only a dense sheet can take. A slab thinner by a fifth moved four dopants' energies at one contact by up to 0.07 eV from the semiconductor's interior and 0.13 eV from the metal's.", "limits": "This is one ordered interface at 0 K, with one dopant atom in each cell. It has no steps, dislocations, vacancies, clusters or second phases, which can dominate a real sample, and nothing tests whether so much of the dopant would dissolve.", "interface": "Calculated figures here are r²SCAN's, unless another method is named. Al (fcc, space group Fm-3m, with a = 3.99 Å before straining) is laid with its (001) face on Ge(001), and its [1 0 0] direction along the semiconductor's [1 1 0]. The semiconductor has r²SCAN's own lattice, and the contact is strained to fit it, by +0.5% both along that direction and across it. This orientation was picked because it fits a small cell, and needn't be the one in which a real film grows. The Ge ends in a plane of 4 Ge. The next plane has 8 Al, and the one over it 8 Al. The bonds from the semiconductor to the contact, up to 1.2 times the sum of the covalent radii, are 16 Ge–Al of 2.63 to 2.77 Å. The slab has 28 Å of the semiconductor under 16 Å of the contact. The contact's far face is held on the strained crystal's sites, and is bare. Hydrogen closes every bond of the semiconductor's far face. The learned potential PET-MAD searched over where the contact begins and how the two lie, with single atoms of Al added or removed, and r²SCAN relaxed 9 of its lowest structures. The lowest of those was taken. Short anneals with that potential then found no lower arrangement of the same atoms. The search may have missed a lower structure, and kept only abrupt ones, so any mixing or further reaction of the two crystals is left out. The structure wasn't compared with a measured one.", "definitions": "The segregation energy is that of the cell with Cl on the lowest site found at the interface, less that with it on the lowest found in one side's interior, both as an interstitial. It is negative where the dopant prefers the interface, which reaches from about 3.2 Å under the boundary to 3.9 Å over it. The boundary is the height at which Ge, below, meets Al. The energies in sites count from that lowest site at the interface. Every cell is neutral and has one dopant, so in an interior too the dopants form a sheet. Its carriers can pass to the other side, 1 to 2 nm away, so that reference isn't a bulk crystal's at a set Fermi level. The shift is the doped cell's barrier for electrons less the clean cell's, from the electrostatic potential at the deep atoms of each side, so that it includes any band bending in the first 1 to 2 nm. The barrier for holes changes by as much the other way. A barrier lies between the Fermi level and a band edge of bulk Ge, and is negative where the Fermi level is in that band. Cl was also tried in place of Al or Ge, with DFT only where the potential put that near the lowest. Sites that replace different atoms are compared at the chemical potentials that the crystals Ge and Al set.", "warnings": ["Some of these results are doubtful; see the notes after them."], "dopant_density_in_1e14_per_cm2": 1.55, "segregation_energy_eV": {"from the interior of Ge": {"r2SCAN": null, "HSE06": null}, "from the interior of Al": {"r2SCAN": null, "HSE06": null}}, "electron_barrier_shift_eV": {"r2SCAN": 0.08, "HSE06": 0.09}, "lowest_site_at_the_interface": {"relaxed_in": "r2SCAN", "place": "the interface", "sort": "as an interstitial", "height_over_the_boundary_A": -1.0, "neighbours": "1 Al at 2.19 Å", "an_atom_beside_it_bonds_to_one_beside_its_copy_in_the_next_cell": true, "largest_move_of_another_atom_A": 0.8}, "partition_energy_eV": {"inside Al less inside Ge": {"r2SCAN": 0.82, "HSE06": 0.41}}, "barriers_eV": {"r2SCAN": {"clean": {"for electrons": 0.16, "for holes": 0.19}, "doped": {"for electrons": 0.24, "for holes": 0.11}}, "HSE06": {"clean": {"for electrons": 0.41, "for holes": 0.34}, "doped": {"for electrons": 0.5, "for holes": 0.25}}}, "at_a_lower_density_in_r2SCAN": {"dopant_density_in_1e14_per_cm2": 0.78, "segregation_energy_eV": {"from the interior of Ge": null, "from the interior of Al": null}, "electron_barrier_shift_eV": null, "neighbours_at_the_interface": "1 Al at 2.20 Å"}, "sites": [{"relaxed_in": "r2SCAN", "place": "the interior of Ge", "sort": "as an interstitial", "height_over_the_boundary_A": -16.7, "neighbours": "2 Ge at 2.32 to 2.33 Å", "largest_move_of_another_atom_A": 0.8, "counts_as_the_interface": false, "energy_eV": {"r2SCAN": 2.18}, "raises_the_upper_ends_levels_against_the_lowers_by_eV": {"r2SCAN": 0.35}}, {"relaxed_in": "r2SCAN", "place": "the interior of Ge", "sort": "as an interstitial", "height_over_the_boundary_A": -15.3, "neighbours": "2 Ge at 2.32 Å", "largest_move_of_another_atom_A": 0.8, "counts_as_the_interface": false, "energy_eV": {"r2SCAN": 2.17, "HSE06": 2.26}, "raises_the_upper_ends_levels_against_the_lowers_by_eV": {"r2SCAN": 0.33}}, {"relaxed_in": "r2SCAN", "place": "the interface", "sort": "as an interstitial", "height_over_the_boundary_A": -2.0, "neighbours": "1 Ge at 2.29 Å", "an_atom_beside_it_bonds_to_one_beside_its_copy_in_the_next_cell": true, "largest_move_of_another_atom_A": 1.2, "counts_as_the_interface": true, "energy_eV": {"r2SCAN": 0.65}, "electron_barrier_shift_eV": {"r2SCAN": null}}, {"relaxed_in": "r2SCAN", "place": "the interface", "sort": "as an interstitial", "height_over_the_boundary_A": -1.0, "neighbours": "1 Al at 2.19 Å", "an_atom_beside_it_bonds_to_one_beside_its_copy_in_the_next_cell": true, "largest_move_of_another_atom_A": 0.8, "counts_as_the_interface": true, "energy_eV": {"r2SCAN": 0.0, "HSE06": 0.0}, "electron_barrier_shift_eV": {"r2SCAN": 0.08, "HSE06": 0.09}}, {"relaxed_in": "r2SCAN", "place": "the interface", "sort": "as an interstitial", "height_over_the_boundary_A": -0.7, "neighbours": "1 Al at 2.17 Å", "an_atom_beside_it_bonds_to_one_beside_its_copy_in_the_next_cell": true, "largest_move_of_another_atom_A": 0.8, "counts_as_the_interface": true, "energy_eV": {"r2SCAN": 0.06, "HSE06": 0.02}, "electron_barrier_shift_eV": {"r2SCAN": null, "HSE06": null}}, {"relaxed_in": "r2SCAN", "place": "the interface", "sort": "as an interstitial", "height_over_the_boundary_A": -0.2, "neighbours": "3 Al at 2.31 to 2.64 Å", "an_atom_beside_it_bonds_to_one_beside_its_copy_in_the_next_cell": true, "largest_move_of_another_atom_A": 1.8, "counts_as_the_interface": true, "energy_eV": {"r2SCAN": 0.5}, "electron_barrier_shift_eV": {"r2SCAN": null}}, {"relaxed_in": "r2SCAN", "place": "the first atomic layer of Al", "sort": "in place of Al", "height_over_the_boundary_A": 0.8, "neighbours": "3 Al at 2.39 to 2.57 Å", "replaces_atom": 88, "moved_off_that_site_A": 1.1, "counts_as_the_interface": true, "energy_eV": {"r2SCAN": 0.12}, "electron_barrier_shift_eV": {"r2SCAN": 0.05}}, {"relaxed_in": "r2SCAN", "place": "the interior of Al", "sort": "as an interstitial", "height_over_the_boundary_A": 5.9, "neighbours": "4 Al at 2.24 to 2.26 Å", "counts_as_the_interface": false, "energy_eV": {"r2SCAN": 2.99, "HSE06": 2.67}}, {"relaxed_in": "r2SCAN", "place": "the interior of Al", "sort": "in place of Al", "height_over_the_boundary_A": 6.5, "neighbours": "3 Al at 2.40 to 2.42 Å", "replaces_atom": 83, "moved_off_that_site_A": 0.8, "counts_as_the_interface": false, "energy_eV": {"r2SCAN": 1.54}}, {"relaxed_in": "r2SCAN", "place": "the interior of Al", "sort": "in place of Al", "height_over_the_boundary_A": 7.4, "neighbours": "3 Al at 2.42 to 2.44 Å", "replaces_atom": 83, "moved_off_that_site_A": 0.8, "counts_as_the_interface": false, "energy_eV": {"r2SCAN": 1.58}}, {"relaxed_in": "r2SCAN", "place": "the interior of Al", "sort": "as an interstitial", "height_over_the_boundary_A": 7.9, "neighbours": "4 Al at 2.24 to 2.26 Å", "counts_as_the_interface": false, "energy_eV": {"r2SCAN": 3.03}}], "change_in_an_electrons_potential_energy": {"about": "In r²SCAN, with the dopant on that lowest site: the median over the other atoms in slices of 4 Å, against the deep atoms of Ge.", "height_over_the_boundary_A": [-29, -26, -22, -18, -13, -10, -6, -2, 2, 6, 10, 14, 17], "eV": [0.0, 0.0, 0.0, 0.0, 0.0, 0.0, 0.01, 0.0, -0.08, -0.08, -0.08, -0.08, -0.08]}, "why_null": ["For the lower density's energy from Ge, the lower density's energy from Al and the lower density's shift: the wider cell rearranged away from the dopant.", "For r²SCAN's segregation energy from Ge, HSE06's segregation energy from Ge, r²SCAN's segregation energy from Al, HSE06's segregation energy from Al and a shift in sites: a site's form may exist only in a dense sheet, and no wider cell bore it out."], "structures": {"about": "Cartesian positions in Å, both relaxed in r²SCAN. The doped one has the lowest site at the interface, and began with the dopant in a hole of the clean one. Atoms count from 1.", "cell": [[8.0261, 0.0, 0.0], [0.0, 8.0261, 0.0], [0.0, 0.0, 60.7106]], "boundary_z": 37.21, "held_atoms": [1, 2, 8, 9, 15, 16, 22, 23, 29, 30, 31, 32, 33, 34, 35, 36, 128, 129, 133, 134, 138, 139, 143, 144, 148, 149, 153, 154, 158, 159, 163, 164], "clean": ["Ge 4.321 4.016 8.206", "Ge 3.968 6.022 9.535", "Ge 5.979 2.009 10.953", "Ge 6.029 4.016 12.371", "Ge 0.010 0.002 13.792", "Ge 0.005 2.009 15.214", "Ge 2.012 6.021 16.637", "Ge 4.321 0.003 8.206", "Ge 3.968 2.009 9.535", "Ge 5.979 6.022 10.953", "Ge 6.029 0.002 12.371", "Ge 0.010 4.015 13.792", "Ge 0.005 6.022 15.214", "Ge 2.012 2.008 16.637", "Ge 0.307 4.016 8.206", "Ge 7.981 6.022 9.535", "Ge 1.966 2.009 10.952", "Ge 2.016 4.015 12.371", "Ge 4.023 0.002 13.792", "Ge 4.018 2.009 15.214", "Ge 6.025 6.021 16.637", "Ge 0.308 0.003 8.206", "Ge 7.981 2.009 9.535", "Ge 1.966 6.022 10.952", "Ge 2.016 0.002 12.371", "Ge 4.023 4.015 13.792", "Ge 4.018 6.022 15.214", "Ge 6.025 2.008 16.637", "H 5.827 4.016 7.945", "H 3.671 4.016 6.823", "H 5.828 0.003 7.946", "H 3.671 0.003 6.823", "H 1.815 4.016 7.948", "H 7.686 4.016 6.822", "H 7.685 0.004 6.822", "H 1.815 0.003 7.946", "Ge 2.012 0.002 18.060", "Ge 4.019 4.015 19.483", "Ge 4.019 6.021 20.907", "Ge 6.026 2.008 22.330", "Ge 6.027 4.014 23.754", "Ge 0.007 0.001 25.177", "Ge 0.008 2.007 26.601", "Ge 2.014 6.020 28.024", "Ge 2.015 0.000 29.448", "Ge 4.022 4.013 30.872", "Ge 2.012 4.015 18.060", "Ge 4.019 0.001 19.483", "Ge 4.019 2.008 20.907", "Ge 6.026 6.021 22.330", "Ge 6.027 0.001 23.754", "Ge 0.007 4.014 25.177", "Ge 0.008 6.020 26.601", "Ge 2.014 2.007 28.024", "Ge 2.015 4.013 29.448", "Ge 4.021 0.000 30.872", "Ge 6.025 0.002 18.060", "Ge 0.006 4.014 19.483", "Ge 0.006 6.021 20.907", "Ge 2.013 2.008 22.330", "Ge 2.014 4.014 23.754", "Ge 4.020 0.001 25.177", "Ge 4.021 2.007 26.601", "Ge 6.027 6.020 28.024", "Ge 6.028 0.000 29.448", "Ge 0.008 4.013 30.872", "Ge 6.025 4.015 18.060", "Ge 0.006 0.001 19.483", "Ge 0.006 2.008 20.907", "Ge 2.013 6.021 22.330", "Ge 2.014 0.001 23.754", "Ge 4.020 4.014 25.177", "Ge 4.021 6.020 26.601", "Ge 6.027 2.007 28.024", "Ge 6.028 4.013 29.447", "Ge 0.009 0.000 30.872", "Ge 4.022 6.020 32.296", "Ge 6.029 2.006 33.722", "Ge 6.030 4.013 35.158", "Ge 0.011 -0.001 36.727", "Al 4.026 6.018 38.415", "Al 6.033 8.024 42.441", "Al 4.027 8.023 44.423", "Al 6.033 6.017 40.455", "Al 4.027 6.017 42.447", "Al 2.021 6.017 44.401", "Al 0.013 4.011 40.532", "Al 2.019 4.011 38.607", "Ge 4.022 2.006 32.296", "Ge 6.029 6.019 33.721", "Ge 6.030 0.000 35.158", "Ge 0.011 4.012 36.727", "Al 4.026 2.005 38.416", "Al 6.033 4.011 42.441", "Al 4.027 4.010 44.423", "Al 6.033 2.004 40.455", "Al 4.027 2.004 42.447", "Al 2.021 2.004 44.401", "Al 0.013 8.024 40.532", "Al 2.019 8.024 38.607", "Ge 0.009 6.019 32.296", "Ge 2.016 2.006 33.721", "Ge 2.017 4.013 35.158", "Ge 4.024 8.025 36.727", "Al 0.013 6.018 38.416", "Al 2.020 8.024 42.441", "Al 0.014 8.023 44.423", "Al 2.020 6.017 40.455", "Al 0.014 6.017 42.447", "Al 6.034 6.017 44.401", "Al 4.026 4.011 40.532", "Al 6.032 4.011 38.607", "Ge 0.009 2.007 32.296", "Ge 2.016 6.019 33.722", "Ge 2.017 0.000 35.158", "Ge 4.024 4.012 36.727", "Al 0.013 2.005 38.415", "Al 2.020 4.011 42.441", "Al 0.014 4.010 44.423", "Al 2.020 2.004 40.455", "Al 0.014 2.004 42.447", "Al 6.034 2.004 44.401", "Al 4.026 8.024 40.532", "Al 6.032 8.024 38.607", "Al 6.034 8.023 46.364", "Al 4.028 8.023 48.312", "Al 2.022 8.022 50.267", "Al 0.016 8.022 52.225", "Al 6.041 8.022 54.211", "Al 4.028 6.016 46.370", "Al 2.022 6.016 48.319", "Al 0.016 6.016 50.270", "Al 6.035 6.015 52.225", "Al 4.035 6.015 54.211", "Al 6.034 4.010 46.364", "Al 4.028 4.010 48.312", "Al 2.022 4.009 50.267", "Al 0.016 4.009 52.225", "Al 6.041 4.009 54.211", "Al 4.028 2.003 46.370", "Al 2.022 2.003 48.319", "Al 0.015 2.003 50.270", "Al 6.035 2.002 52.225", "Al 4.035 2.002 54.211", "Al 2.021 8.023 46.364", "Al 0.015 8.023 48.312", "Al 6.035 8.022 50.267", "Al 4.029 8.022 52.225", "Al 2.028 8.022 54.211", "Al 0.015 6.016 46.370", "Al 6.035 6.016 48.319", "Al 4.029 6.016 50.270", "Al 2.022 6.015 52.225", "Al 0.022 6.015 54.211", "Al 2.021 4.010 46.364", "Al 0.015 4.010 48.312", "Al 6.035 4.009 50.267", "Al 4.029 4.009 52.225", "Al 2.028 4.009 54.211", "Al 0.015 2.003 46.370", "Al 6.035 2.003 48.319", "Al 4.029 2.003 50.270", "Al 2.022 2.002 52.225", "Al 0.022 2.002 54.211"], "doped": ["Ge 4.321 4.016 8.080", "Ge 3.968 6.023 9.409", "Ge 5.977 2.009 10.825", "Ge 6.022 4.015 12.241", "Ge 0.001 0.003 13.660", "Ge -0.009 2.009 15.080", "Ge 1.997 6.022 16.499", "Ge 4.321 0.003 8.081", "Ge 3.968 2.009 9.409", "Ge 5.977 6.022 10.825", "Ge 6.022 0.003 12.241", "Ge 0.001 4.015 13.659", "Ge -0.009 6.022 15.079", "Ge 1.997 2.009 16.501", "Ge 0.307 4.016 8.081", "Ge 7.981 6.022 9.409", "Ge 1.964 2.009 10.824", "Ge 2.009 4.015 12.240", "Ge 4.013 0.003 13.659", "Ge 4.004 2.009 15.080", "Ge 6.009 6.022 16.499", "Ge 0.308 0.003 8.080", "Ge 7.981 2.009 9.409", "Ge 1.964 6.022 10.824", "Ge 2.009 0.003 12.241", "Ge 4.014 4.015 13.659", "Ge 4.004 6.022 15.079", "Ge 6.009 2.009 16.501", "H 5.828 4.016 7.819", "H 3.671 4.016 6.697", "H 5.828 0.003 7.820", "H 3.672 0.003 6.697", "H 1.815 4.016 7.822", "H 7.686 4.016 6.696", "H 7.685 0.004 6.696", "H 1.815 0.003 7.820", "Ge 1.993 0.001 17.921", "Ge 3.998 4.016 19.343", "Ge 3.993 6.022 20.766", "Ge 6.001 2.008 22.181", "Ge 5.995 4.011 23.607", "Ge -0.027 0.005 25.032", "Ge -0.031 2.008 26.461", "Ge 1.985 6.021 27.857", "Ge 1.979 -0.016 29.297", "Ge 3.978 4.022 30.734", "Ge 1.993 4.016 17.921", "Ge 3.998 0.001 19.343", "Ge 3.993 2.009 20.763", "Ge 5.998 6.021 22.189", "Ge 5.995 0.006 23.607", "Ge -0.027 4.012 25.032", "Ge -0.031 6.021 26.449", "Ge 1.972 2.008 27.891", "Ge 1.979 4.032 29.297", "Ge 3.978 -0.007 30.734", "Ge 6.005 0.001 17.921", "Ge -0.016 4.017 19.341", "Ge -0.020 6.022 20.766", "Ge 1.983 2.008 22.180", "Ge 1.979 4.011 23.605", "Ge 3.985 0.010 25.024", "Ge 3.980 2.008 26.462", "Ge 5.973 6.021 27.851", "Ge 5.972 -0.017 29.289", "Ge -0.043 4.062 30.695", "Ge 6.005 4.016 17.921", "Ge -0.016 0.000 19.341", "Ge -0.020 2.008 20.758", "Ge 1.985 6.021 22.188", "Ge 1.979 0.006 23.605", "Ge 3.985 4.006 25.024", "Ge 3.979 6.021 26.426", "Ge 5.987 2.008 27.886", "Ge 5.972 4.033 29.289", "Ge -0.043 -0.047 30.695", "Ge 3.977 6.020 32.177", "Ge 6.048 2.007 33.495", "Ge 6.029 3.935 35.014", "Ge -0.023 0.016 36.638", "Al 4.094 6.015 38.758", "Al 6.058 8.021 42.449", "Al 4.049 8.018 44.426", "Al 6.147 6.016 40.468", "Al 4.052 6.016 42.417", "Al 2.047 6.016 44.393", "Al 0.044 3.999 40.500", "Al 2.063 3.942 38.542", "Ge 3.976 2.007 32.148", "Ge 5.958 6.020 33.651", "Ge 6.029 0.079 35.013", "Ge -0.023 3.995 36.638", "Al 4.075 2.002 38.574", "Al 6.058 4.011 42.449", "Al 4.049 4.014 44.426", "Al 6.084 2.003 40.488", "Al 4.050 2.003 42.487", "Al 2.038 2.003 44.412", "Al 0.044 8.034 40.500", "Al 2.062 8.091 38.543", "Ge -0.049 6.021 32.206", "Ge 1.885 2.008 33.462", "Ge 1.901 3.931 34.975", "Ge 3.949 8.757 36.299", "Al 0.052 6.017 38.309", "Al 2.046 8.017 42.442", "Al 0.035 8.019 44.427", "Al 1.978 6.016 40.418", "Al 0.046 6.016 42.450", "Al 6.053 6.016 44.395", "Al 4.047 3.987 40.539", "Al 6.051 3.969 38.581", "Ge -0.055 2.008 32.009", "Ge 1.980 6.020 33.626", "Ge 1.901 0.084 34.974", "Ge 3.949 3.282 36.301", "Al 0.033 2.005 38.350", "Al 2.046 4.015 42.441", "Al 0.035 4.013 44.427", "Al 2.028 2.003 40.472", "Al 0.042 2.003 42.440", "Al 6.059 2.003 44.417", "Al 4.047 8.044 40.539", "Al 6.051 8.064 38.582", "Al 6.047 8.021 46.366", "Al 4.039 8.021 48.327", "Al 2.023 8.020 50.271", "Al 0.016 8.022 52.225", "Al 6.041 8.022 54.211", "Al 4.043 6.016 46.372", "Al 2.028 6.016 48.318", "Al 0.021 6.016 50.268", "Al 6.036 6.015 52.225", "Al 4.035 6.015 54.211", "Al 6.047 4.010 46.366", "Al 4.039 4.010 48.327", "Al 2.023 4.011 50.270", "Al 0.016 4.009 52.225", "Al 6.041 4.009 54.211", "Al 4.042 2.003 46.377", "Al 2.032 2.003 48.320", "Al 0.021 2.002 50.267", "Al 6.036 2.002 52.225", "Al 4.035 2.002 54.211", "Al 2.041 8.023 46.364", "Al 0.026 8.022 48.311", "Al 6.046 8.021 50.271", "Al 4.029 8.022 52.225", "Al 2.028 8.022 54.211", "Al 0.029 6.016 46.370", "Al 6.050 6.016 48.320", "Al 4.034 6.016 50.270", "Al 2.022 6.015 52.225", "Al 0.022 6.015 54.211", "Al 2.041 4.008 46.364", "Al 0.026 4.009 48.311", "Al 6.046 4.010 50.271", "Al 4.029 4.009 52.225", "Al 2.028 4.009 54.211", "Al 0.029 2.003 46.374", "Al 6.046 2.003 48.319", "Al 4.034 2.002 50.270", "Al 2.022 2.002 52.225", "Al 0.022 2.002 54.211", "Cl 3.919 6.020 36.574"]}, "notes_on_the_results": {"warnings": ["On one or more of the main sites, an atom beside Cl bonds to one beside its copy in the next cell. A lone dopant may not be able to take that form, so any values at the lower density are the better guide.", "Inside Al, r²SCAN puts Cl 1.45 eV lower in place of Al, so the main value from there isn't counted from its lowest site."]}, "run_times": ["r²SCAN relaxation in our DFT code, 67 runs (164 to 165 atoms): 156 to 1,098 s each on 16 vCPUs (AMD EPYC).", "search of the dopant's sites with the learned potential PET-MAD (164 atoms): 713 s on 16 vCPUs (AMD EPYC).", "r²SCAN single point in our DFT code, 26 runs (1 to 165 atoms): 5 to 512 s each on 16 vCPUs (AMD EPYC, Intel Xeon).", "r²SCAN relaxation in our DFT code, 12 runs (165 to 329 atoms): 243 to 891 s each on 32 vCPUs (AMD EPYC).", "HSE06 single point in our DFT code, 5 runs (164 to 165 atoms): 262 to 547 s each on 60 vCPUs (AMD EPYC, Intel Xeon).", "HSE06 single point in our DFT code, 5 runs (164 to 165 atoms): 155 to 194 s each on 32 vCPUs (AMD EPYC).", "r²SCAN single point in our DFT code, 4 runs (328 to 329 atoms): 477 to 554 s each on 32 vCPUs (AMD EPYC).", "r²SCAN band edges of a bulk crystal in our DFT code, 2 runs (2 atoms): 6 to 7 s each on 16 vCPUs (AMD EPYC).", "HSE06 band edges of a bulk crystal in our DFT code (2 atoms): 9 s on 16 vCPUs (AMD EPYC)."]}